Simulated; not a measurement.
{"formula": "Cs2PbAt2Cl2", "space_group": "I4/mmm", "property": "relaxed structure and formation energy", "method": {"name": "r²SCAN+rVV10", "program": "dft", "known_error": "On compounds with a large volume per atom in our tests, it missed measured formation enthalpies by 0.06 eV per atom and volumes by 1.7% on average."}, "notes": ["A learned potential took the relaxation's first steps, and DFT finished it. No distortion of lower symmetry was looked for, except any that an order of spins or orbitals brings, so the crystal may be unstable against one.", "The values with spin–orbit coupling rest on a further run, with no atom moved. All the others leave it out. In our tests on four compounds of Pb, formation energies lay 0.12 eV per atom below measured enthalpies on average without the coupling, and 0.03 below with it.", "The hull is built from a list of measured and predicted phases of these elements, in the same method. Most of those were relaxed by a learned potential and then loosely by DFT, which in a few left the potential's cell as it was.", "Our list of phases has no other structure of this formula, so none was compared.", "Nearly all the compounds of At from which the hull is built are copies of like elements' compounds, so a missing competing phase is likelier than usual.", "Spin–orbit coupling, left out unless a result names it, is strong in At. In our r²SCAN tests it raised four astatides' formation energies by 0.2 eV per At atom, lowered KAtF₄'s by as much, and narrowed the astatides' gaps by up to 0.9 eV.", "Astatine has no stable isotope, so this crystal is radioactive.", "Without spin–orbit coupling, the gap in r²SCAN+rVV10 of a halide of Tl or Pb is typically about 10% too narrow.", "With spin–orbit coupling a gap in r²SCAN+rVV10 is usually too narrow, so it needn't be nearer the real one than the gap without."], "values": {"formation_energy_eV_per_atom": -1.588, "energy_above_hull_meV_per_atom": 0, "band_gap_eV": 2.62, "gap_is_direct": true, "least_direct_gap_eV": 2.62, "density_g_per_cm3": 5.21, "volume_Å3_per_atom": 43.87, "magnetic_order": "none", "formation_energy_with_spin_orbit_eV_per_atom": -1.5, "band_gap_with_spin_orbit_eV": 1.54, "least_direct_gap_with_spin_orbit_eV": 1.54, "dimensions_of_bonding": 3, "is_polar": false, "nearest_neighbours_Å": {"Pb–Cl": 2.83, "Pb–At": 3.27, "Cs–Cl": 3.71}, "neighbours": {"Cs": "4 Cl at 3.71 Å and 5 At (1 at 3.90 and 4 at 4.10 Å)", "Pb": "4 Cl at 2.83 Å and 2 At at 3.27 Å [PbCl₄At₂ octahedron]", "At": "1 Pb at 3.27 Å and 5 Cs (1 at 3.90 and 4 at 4.10 Å)", "Cl": "2 Pb at 2.83 Å (180° apart) and 4 Cs at 3.71 Å"}, "lowest_mixture_of_other_formulas": [{"formula": "Cs4PbCl6", "space_group": "R-3c", "share_of_atoms": 0.524, "formation_energy_eV_per_atom": -2.113, "structure_is_from": "the Materials Project"}, {"formula": "CsPbAt3", "space_group": "Pnma", "share_of_atoms": 0.476, "formation_energy_eV_per_atom": -1.01, "structure_is_by_analogy": true}], "energy_above_that_mixture_meV_per_atom": 0}, "structure": {"cell": {"a": 5.665, "c": 19.136}, "sites": [["Cs", "4e", 0, 0, 0.3747], ["Pb", "2a", 0, 0, 0], ["At", "4e", 0, 0, 0.171], ["Cl", "4c", 0, 0.5, 0]], "relaxed_in": "r²SCAN+rVV10", "before_relaxation": {"source": "a guess, made by putting other elements into another crystal's structure, with its cell estimated from like compounds, by learned potentials and a fit to DFT's volumes", "space_group": "I4/mmm", "cell": {"a": 5.735, "c": 19.447}, "sites": [["Cs", "4e", 0, 0, 0.3805], ["Pb", "2a", 0, 0, 0], ["At", "4e", 0, 0, 0.1694], ["Cl", "4c", 0, 0.5, 0]]}}, "notes_on_the_results": {"notes": ["Through its 4 Cl, Pb shares corners with 4 Pb (Pb–Cl–Pb 180°). That count leaves out Cs and At.", "The formation energy is relative to bcc Cs, fcc Pb, solid At₂ (a calculated form, as the solid has never been made) and Cl₂ molecules.", "The relaxed crystal is itself among the listed phases, one built by analogy with a form of Cs₂PbI₂Cl₂.", "No moments survive from a start with parallel spins.", "The band gap is direct, at the zone-boundary point k = (0.5, 0.5, 0). Here k is in the reciprocal axes of the conventional cell."]}, "run_times": {"relaxation_and_ground_state": ["The learned potential PET-MAD, first guess at the structure, which DFT may not use (7 atoms): 12 s on 4 vCPUs (AMD EPYC).", "r²SCAN+rVV10 single point, 2 runs (7 atoms): 19 s (25 k-points) and 50 s (32 k-points, spin-polarised) on 4 vCPUs (Intel Xeon).", "r²SCAN+rVV10 relaxation (7 atoms, 32 k-points, 14 steps): 4.0 min on 4 vCPUs (Intel Xeon).", "r²SCAN+rVV10 relaxation (7 atoms, 147 k-points, 6 steps): 36 s on 16 vCPUs (Intel Xeon).", "r²SCAN+rVV10 single point with band energies, 2 runs (7 atoms, 32 k-points): 21 s (bands at 41 k-points) and 26 s (bands at 14 k-points) on 4 vCPUs (Intel Xeon).", "r²SCAN+rVV10+SOC single point with band energies, 2 runs (7 atoms, 25 k-points): 28 s (bands at 9 k-points) and 60 s (with a search for the band edges over many further k-points) on 16 vCPUs.", "Together these used 57 vCPU-minutes."]}}